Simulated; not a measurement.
{"formula": "Pd5AgAu12", "space_group": "C2/m", "property": "Bader charges", "method": {"name": "r²SCAN, with Bader's analysis of the density", "program": "our DFT code", "known_error": "In our tests on over 100 crystals, our DFT code's and VASP's mean charges of an element differed by 0.01 e in the median, and by about 0.3 e at most, in perchlorates, where our DFT code's match a calculation with all the electrons."}, "notes": ["A Bader charge is not an oxidation state: in a salt it's usually smaller, and in an alloy it also counts how the atoms share the space.", "Our own script averages the atoms' charges, and gives any maximum of the density on a bond between two like atoms of a non-metal or metalloid to those atoms.", "Electrons between the atoms, as in an electride, count as an atom's unless the density has a maximum there.", "The values leave out spin–orbit coupling."], "structure": {"cell": {"a": 14.862, "b": 8.616, "c": 4.953, "beta": 108.46}, "sites": [["Pd", "2a", 0, 0, 0], ["Pd", "4i", 0.1664, 0, 0.4975], ["Pd", "4i", 0.3334, 0, 0.9976], ["Ag", "2d", 0, 0.5, 0.5], ["Au", "4g", 0, 0.3333, 0], ["Au", "4h", 0, 0.1634, 0.5], ["Au", "8j", 0.1665, 0.1648, 0.9981], ["Au", "8j", 0.1674, 0.3347, 0.5006]], "relaxed_in": "r²SCAN", "starting_structure": "a calculated one from the Alexandria database"}, "values": {"mean_charges_e": {"Pd": 0.07, "Ag": 0.3, "Au": -0.05}, "mean_basin_volumes_Å3": {"Pd": 15.4, "Ag": 14.8, "Au": 17.4}}, "ground_state": {"method": "r²SCAN", "program": "our DFT code", "energy_above_hull_meV_per_atom": 5, "magnetic_order": "none"}, "run_times": {"this_property": ["Our DFT code, r²SCAN single point with Bader charges (18 atoms, 784 k-points): 8.1 min on 16 vCPUs (Intel Xeon)."]}}